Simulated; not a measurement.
{"step": "H in the O vacancy + H on a nearby anion → the vacancy + H₂, in a cell of charge +2", "site": "a vacancy of O", "place": "2.3 Å into the ZnO from interface 1, ZnO(11-20) under amorphous Al₂O₃", "stack": "amorphous Al₂O₃ on ZnO(11-20)", "series": ["the reactions of one O vacancy (at O110, a vacancy of O) in a stack of amorphous Al₂O₃ on ZnO(11-20), by the reagent", "the step H in the O vacancy + H on a nearby anion → the vacancy + H₂, in a cell of charge +2, at the O vacancy of ZnO in a stack of amorphous Al₂O₃ on ZnO(11-20), by its depth at interface 1, ZnO(11-20) under amorphous Al₂O₃"], "model": "The clean cell has 253 atoms and is 11.2 × 10.4 Å in the plane. It repeats 13 Å of ZnO and 12 Å of amorphous Al₂O₃, with no vacuum. The periodic stack has 13 Å of ZnO(11-20), at its own lattice, and 12 Å of amorphous Al₂O₃, with two abrupt interfaces and no hydrogen. The glass was melted and quenched between the crystal's faces, with springs to keep the crystal whole, on the learned potential NEP89, and then annealed on the learned potential PET-MAD, while a restraint kept the layers from polarising along the normal. This one was chosen from 8 that r²SCAN relaxed, by their energies, gaps, built-in fields and odd coordinations. r²SCAN aged it by keeping whichever of 210 local disturbances lowered it without ordering the glass further, and relaxed its atoms and its period. One that lowered it by 0.3 eV, at rough settings, wasn't kept. It is one model of many possible local structures. The disorder of so small a cell leaves a built-in field of about 0.7 V/nm in the film, in HSE06, which shifts its levels with depth.", "method": "Plane-wave PAW DFT in our DFT code, with waves that fade out about a cutoff of 510 eV and end at 561, the one k-point (¼, ¼, ¼) and 0.01 eV of Gaussian smearing. A model of springs sketched routes for this step, with its possible partners and the sides from which they meet. A learned potential followed those, and proposed 4 routes. The meta-GGA r²SCAN took a single point at each one's top, and relaxed the ends of each, with all atoms free in a fixed lattice. It ran a climbing-image nudged elastic band of five inner images on 2 of them, and the one with about the lowest top is given, with a preference for the named bonds and for low ends. The screened hybrid HSE06 then relaxed that route's ends and band again. The values in the double range-separated hybrid HISS are single points on HSE06's structures. A charge's periodic images are removed by this study's own solution of Komsa and Pasquarello's model for layered dielectrics. A band edge is the bulk's in the same functional, lined up by the potential in its layer. Every functional's start, top and end were solved with a search for lower electronic states. This is one step at one site of one model, and another mechanism can be lower. The energies have no vibrations, tunnelling or temperature.", "known_errors": "Against 10 measured activation energies of H₂'s reaction with dangling bonds and of the H's loss, with zero-point terms, HSE06 was 0.35 eV off on average (16% of their size). That missed our marks, but beat predicting no change between like cases. The others' mean misses were: HISS 0.36 eV (17%), r²SCAN 0.39 eV (18%). At the Si and Ge of a channel, its barriers counted from H₂ in the gas were on average 0.33 eV too low (21%), and its energies to free an H atom 0.48 eV too high (18%). Some of the measured barriers count from H₂ dissolved in the oxide, which could move that first error by 0.1 eV (6%) either way. Those are all in Si, SiGe, SiC or SiO₂, and no other material's, passivant's or step's energy was checked. In 162 cases drawn at random, a wider search from another seed found a top over 0.1 eV lower in r²SCAN for 11, by up to 1.05 eV (65% of its barrier). In 124 cases, VASP's r²SCAN barrier on the same structures differed by 0.01 eV on average (0.9%).", "notes": ["In HSE06 the end reacted as it relaxed, so it was relaxed again with Zn47–H254, Zn52–H254 and Zn53–H254 held apart, at about a learned potential's distance. It is no minimum, and energies that count from it depend on that distance.", "In HSE06 and r²SCAN the end's H₂ is stretched, so it is bound to the site and not free.", "In HSE06 the program warned that the band's barrier is doubtful.", "In HSE06 no point of the path is higher than its end, which stands for the top.", "In r²SCAN the end lies under 0.03 eV below the top, and so is hardly a minimum."], "conventions": "The reaction energy is the end's less the start's. Each is this route's own local minimum, with the reactants or the products side by side, and their lowest form can lie well under it. Atoms keep their numbers in the clean stack, but for added ones and the site's own H, which follow those, and z runs across the layers. Each near atom is given in one periodic image, so a bond may cross the cell's edge. An IAO charge is an atom's charge in our DFT code's intrinsic atomic orbitals. This thin cell's gap is wider than the bulk's, so it can hold a carrier on atoms that it would leave in a thick layer.", "bonds_in_HSE06": {"broken": ["Zn52–H254", "Zn53–H254", "O250–H255"], "formed": ["H254–H255"]}, "barrier_eV": {"HSE06": 1.22, "HISS": 1.25, "r²SCAN": 1.09}, "reverse_barrier_eV": {"HSE06": 0.0, "HISS": 0.0, "r²SCAN": 0.01}, "reaction_energy_eV": {"HSE06": 1.22, "HISS": 1.25, "r²SCAN": 1.08}, "agreement_of_the_functionals": {"spread_of_the_barrier": "0.16 eV, or 13% of HSE06's barrier", "all_give_the_reaction_energy_one_sign": true}, "paths": {"HSE06": {"distance_along_it_angstrom": [0.0, 0.33, 0.66, 1.02, 1.39, 1.87, 2.07], "uncorrected_energy_eV": [0.0, 0.03, 0.14, 0.4, 0.99, 1.22, 1.23], "lengths_angstrom": {"Zn47–H254": [2.18, 2.01, 1.89, 1.86, 1.97, 2.15, 2.23], "Zn52–H254": [1.86, 1.94, 2.07, 2.22, 2.31, 2.41, 2.46], "Zn53–H254": [1.85, 1.94, 2.16, 2.39, 2.57, 2.52, 2.39], "O250–H255": [0.97, 0.97, 0.97, 1.0, 1.21, 1.75, 1.88], "H254–H255": [2.14, 1.99, 1.74, 1.45, 1.06, 0.8, 0.79]}}, "r²SCAN": {"distance_along_it_angstrom": [0.0, 0.38, 0.76, 1.17, 1.49, 1.89, 2.26], "uncorrected_energy_eV": [0.0, 0.03, 0.15, 0.44, 0.93, 1.1, 1.09], "lengths_angstrom": {"Zn47–H254": [2.34, 2.04, 1.86, 1.86, 1.97, 2.11, 2.23], "Zn52–H254": [1.79, 1.87, 2.01, 2.19, 2.28, 2.38, 2.46], "Zn53–H254": [1.79, 1.93, 2.21, 2.44, 2.58, 2.55, 2.39], "O250–H255": [0.97, 0.97, 0.98, 1.01, 1.24, 1.68, 1.94], "H254–H255": [2.17, 2.01, 1.73, 1.39, 1.05, 0.82, 0.78]}}}, "hydrogen's_vibrations_in_r²SCAN": {"moving_atoms_with_all_others_held": ["H254", "H255"], "harmonic_modes_per_cm": {"start": [666, 758, 851, 896, 1135, 3537], "top": [208, 358, 525, 1005, 1094, 3103], "end": [249, 320, 434, 781, 879, 3691]}, "note": "The top's unstable mode needs atoms that are held here, so it isn't among these, and the top's zero-point term keeps a mode too many.", "zero_point_energy_to_add_eV": {"barrier": {"H": -0.096, "D": -0.068}, "reverse_barrier": {"H": -0.004, "D": -0.003}, "reaction_energy": {"H": -0.092, "D": -0.065}}}, "rates": {"about": "Estimates as (kT/h) exp(−barrier/kT), with any zero-point term above, and with no entropy or tunnelling. They are for atoms that already lie as at that end, so the supply of a reactant isn't in them. A barrier under 0.15 eV has none, nor has a path with no top between its ends, or an end that is held or that lies over a dip. The isotope ratio is from the harmonic partition functions of the modes above. An error of 0.1 eV is a factor of 18 at 125 °C, and of 6 at 400 °C.", "forward at 125 °C": {"log10_per_second": {"r²SCAN": 0.3}, "rate_over_that_with_D_for_every_moving_H": 1.7}, "forward at 400 °C": {"log10_per_second": {"r²SCAN": 5.7}, "rate_over_that_with_D_for_every_moving_H": 1.3}}, "electrons_in_HSE06": {"gap of ZnO, eV": 2.52, "start": {"iao_charges": {"H254": -0.62, "H255": 0.33, "Zn47": 1.43, "Zn52": 1.43, "Zn53": 1.43, "Zn61": 1.52, "O250": -1.09}, "localised orbitals over the valence edge of ZnO": [{"eV": 4.69, "spin": "both", "filling": 0.0, "largest_shares": {"Zn53": 0.06, "Zn52": 0.05, "H254": 0.05, "H255": 0.04}}]}, "top": {"iao_charges": {"H254": -0.13, "H255": 0.05, "Zn47": 1.44, "Zn52": 1.45, "Zn53": 1.44, "Zn61": 1.51, "O250": -1.37}, "localised orbitals over the valence edge of ZnO": [{"eV": 5.25, "spin": "both", "filling": 0.0, "largest_shares": {"Zn53": 0.06, "H254": 0.06, "Zn47": 0.04, "H255": 0.04}}]}, "end": {"iao_charges": {"H254": -0.13, "H255": 0.05, "Zn47": 1.44, "Zn52": 1.45, "Zn53": 1.44, "Zn61": 1.51, "O250": -1.37}, "localised orbitals over the valence edge of ZnO": [{"eV": 5.25, "spin": "both", "filling": 0.0, "largest_shares": {"Zn53": 0.06, "H254": 0.06, "Zn47": 0.04, "H255": 0.04}}]}}, "ends_in_HSE06": {"start": [{"atom": "H254", "bonds_angstrom": {"Zn53": 1.851, "Zn52": 1.857}, "bond_angles_degrees": [112.6]}, {"atom": "H255", "bonds_angstrom": {"O250": 0.965}}, {"atom": "Zn47", "bonds_angstrom": {"O66": 1.894, "O87": 1.922, "O83": 1.934}, "bond_angles_degrees": [111.4, 115.1, 116.1]}, {"atom": "Zn52", "bonds_angstrom": {"H254": 1.857, "O105": 1.942, "O96": 1.944, "O203": 2.087}, "bond_angles_degrees": [101.0, 105.7, 110.6, 111.2, 112.4, 115.6]}, {"atom": "Zn53", "bonds_angstrom": {"H254": 1.851, "O81": 1.962, "O99": 1.979, "O196": 2.013}, "bond_angles_degrees": [100.4, 102.1, 109.6, 110.9, 114.1, 118.1]}, {"atom": "Zn61", "bonds_angstrom": {"O194": 1.929, "O250": 1.948, "O252": 1.997, "O206": 2.019}, "bond_angles_degrees": [98.3, 99.8, 109.1, 111.9, 115.5, 119.7]}, {"atom": "O250", "bonds_angstrom": {"H255": 0.965, "Zn61": 1.948, "Zn60": 2.041, "Zn55": 2.068}, "bond_angles_degrees": [88.0, 100.3, 104.4, 110.4, 118.0, 126.7]}], "end": [{"atom": "H254", "bonds_angstrom": {"H255": 0.786}}, {"atom": "H255", "bonds_angstrom": {"H254": 0.786}}, {"atom": "Zn47", "bonds_angstrom": {"O83": 1.886, "O66": 1.892, "O87": 1.914}, "bond_angles_degrees": [115.8, 118.7, 119.3]}, {"atom": "Zn52", "bonds_angstrom": {"O96": 1.903, "O105": 1.921, "O203": 1.973}, "bond_angles_degrees": [115.6, 118.0, 123.8]}, {"atom": "Zn53", "bonds_angstrom": {"O81": 1.905, "O196": 1.919, "O99": 1.93}, "bond_angles_degrees": [107.3, 122.3, 122.9]}, {"atom": "Zn61", "bonds_angstrom": {"O250": 1.87, "O194": 1.964, "O206": 2.029, "O252": 2.053}, "bond_angles_degrees": [100.1, 105.7, 109.4, 110.4, 114.6, 115.7]}, {"atom": "O250", "bonds_angstrom": {"Zn61": 1.87, "Zn60": 1.917, "Zn55": 1.928}, "bond_angles_degrees": [109.3, 113.5, 125.3]}]}, "near_atoms_in_HSE06_angstrom": {"start": {"H255": [-1.25, -0.23, 0.23], "H254": [0.84, -0.05, -0.21], "O250": [-1.75, -0.08, 1.04], "Zn47": [-0.33, 0.82, -1.84], "Zn61": [-0.48, 0.77, 2.24], "Zn52": [0.75, -1.89, 0.03], "O83": [-2.13, 0.15, -1.65], "O96": [-0.26, -2.42, -1.55], "O194": [1.06, -0.3, 2.71], "Zn53": [2.54, 0.63, 0.09], "Zn55": [-3.19, 0.86, -0.11], "O252": [-0.23, 2.67, 1.7], "O203": [-0.2, -2.52, 1.78], "Zn60": [-2.1, -2.01, 1.61], "O87": [-0.26, 2.73, -1.63], "Zn42": [-2.15, -1.85, -1.67], "O66": [0.66, 0.14, -3.3], "O105": [2.59, -2.51, -0.02], "O99": [2.5, 2.6, -0.03], "O81": [3.42, 0.13, -1.58], "Al133": [0.92, -2.02, 3.13], "O100": [-3.04, -2.5, -0.03], "O196": [3.51, 0.03, 1.75], "Zn59": [-2.14, 3.37, 1.72], "O206": [-1.54, 0.61, 3.95], "Zn41": [-2.13, 3.41, -1.65], "Al134": [0.81, 3.32, 3.04], "Zn39": [-3.11, 0.79, -3.29], "Zn48": [-0.29, -4.42, -1.67], "Zn62": [-0.2, -4.52, 1.59], "O128": [-4.21, -0.13, 2.74], "Zn29": [-0.28, 0.81, -4.95], "Zn57": [3.53, 3.21, 1.5], "O98": [0.65, -5.11, -0.09], "Al151": [-0.2, 1.17, 5.01], "Zn54": [2.53, -4.52, 0.05], "O236": [-0.17, 2.87, 4.41]}, "top, those over 0.1 Å from the start": {"H255": [0.0, 0.0, 0.0], "H254": [0.7, 0.08, -0.35], "O250": [-1.61, -0.13, 0.96], "Zn47": [-0.52, 0.91, -2.01], "Zn52": [0.65, -2.34, 0.1], "O83": [-2.23, 0.15, -1.78], "Zn53": [2.93, 0.78, 0.16], "Zn55": [-3.01, 0.74, -0.04], "O203": [-0.22, -2.61, 1.86], "Zn60": [-2.09, -1.88, 1.58], "O196": [3.6, 0.01, 1.79], "Zn39": [-3.19, 0.8, -3.37], "Zn62": [-0.22, -4.61, 1.66]}, "end, those over 0.1 Å from the start": {"H255": [0.0, 0.0, 0.0], "H254": [0.7, 0.08, -0.35], "O250": [-1.61, -0.13, 0.96], "Zn47": [-0.52, 0.91, -2.01], "Zn52": [0.65, -2.34, 0.1], "O83": [-2.23, 0.15, -1.78], "Zn53": [2.93, 0.78, 0.16], "Zn55": [-3.01, 0.74, -0.04], "O203": [-0.22, -2.61, 1.86], "Zn60": [-2.09, -1.88, 1.58], "O196": [3.6, 0.01, 1.79], "Zn39": [-3.19, 0.8, -3.37], "Zn62": [-0.22, -4.61, 1.66]}}, "other_routes_in_r²SCAN": ["Its top lies 0.22 eV over the given one's."], "run_times": ["r²SCAN relaxation in our DFT code (253 atoms): 73 s on 16 vCPUs (AMD EPYC).", "r²SCAN single point with a search for lower states in our DFT code, 4 runs (253 to 254 atoms): 106 to 625 s each on 16 vCPUs (AMD EPYC, Intel Xeon).", "sketches of the reaction's routes from a model of springs: 6 s on 2 vCPUs (Intel Xeon).", "searches for saddles and their ends with a learned potential, and not DFT (254 atoms): 41 s on one shared H100.", "r²SCAN single point in our DFT code, 4 runs (254 atoms): 37 to 97 s each on 16 vCPUs (AMD EPYC, Intel Xeon).", "r²SCAN relaxation of a reaction's end in our DFT code, 8 runs (254 atoms): 65 to 284 s each on 16 vCPUs (AMD EPYC, Intel Xeon).", "r²SCAN elastic band in our DFT code, 2 runs (254 atoms): 763 to 843 s each on 16 vCPUs (AMD EPYC, Intel Xeon).", "HSE06 relaxation in our DFT code (253 atoms): 286 s on 16 vCPUs (AMD EPYC).", "HSE06 single point with a search for lower states in our DFT code (253 atoms): 45 s on one H200.", "HSE06 relaxation of a reaction's end in our DFT code, 3 runs (254 atoms): 381 to 868 s each on 16 vCPUs (AMD EPYC, Intel Xeon 6975P-C, Intel Xeon Platinum 8488C).", "HSE06 elastic band in our DFT code (254 atoms): 1,172 s on 32 vCPUs (AMD EPYC).", "HSE06 single point with a search for lower states in our DFT code, 2 runs (254 atoms): 541 to 791 s each on 32 vCPUs (AMD EPYC).", "HISS single point with a search for lower states in our DFT code, 2 runs (254 atoms): 915 to 1,109 s each on 32 vCPUs (Intel Xeon).", "HISS single point with a search for lower states in our DFT code (253 atoms): 56 s on one H200.", "r²SCAN displacements of hydrogen in our DFT code, 3 runs (254 atoms): 255 to 382 s each on 16 vCPUs (AMD EPYC, Intel Xeon 6975P-C)."]}